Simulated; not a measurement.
{"material": "amorphous B₆₀H₃₄Si₆ at 1.976 g/cm³", "nominal_atomic_percent": {"B": 60.0, "H": 34.0, "Si": 6.0}, "how_its_cells_were_made": "Learned potentials (NEPs) cooled 6 melts of about 131 atoms (starting temperature 2000 to 2400 K) at 4.4 to 5.2 K/ps, at the stated density. Of several coolings of each, the amorphous one of lowest energy was annealed by the learned potential PET-MAD. The amorphous ones were 6 from NEP89. VASP, in r²SCAN+rVV10 without spin, then relaxed each glass's atoms at 0 K. Springs hindered gas molecules from forming while it was hot. The density is an input. So fast a quench leaves far more dangling bonds than a real film has, and the composition may really crystallise or unmix.", "cell": "Number 4 of 6. One cell's values scatter about the glass's.", "atoms_in_the_cell": {"B": 78, "H": 44, "Si": 8}, "structure": {"method": "A learned potential's quench, last relaxed in r²SCAN+rVV10 by our DFT code.", "cubic_cell_side_angstrom": 9.777, "positions_angstrom": {"B": [[4.12, 4.85, 5.65], [1.05, 7.45, 6.22], [7.67, 9.38, 7.85], [8.3, 0.9, 6.68], [1.2, 9.17, 6.67], [6.03, 7.31, 0.09], [7.08, 3.35, 8.18], [6.5, 3.16, 5.41], [3.39, 0.33, 4.34], [7.85, 9.35, 5.15], [5.57, 9.01, 0.36], [6.3, 4.94, 7.73], [9.48, 1.36, 1.29], [1.13, 2.16, 0.58], [7.19, 2.28, 6.78], [3.68, 3.83, 8.73], [4.4, 1.36, 7.49], [7.34, 4.02, 6.59], [9.52, 0.28, 5.36], [0.62, 9.56, 8.25], [9.08, 8.65, 4.27], [3.36, 4.78, 7.28], [4.54, 7.43, 2.33], [4.92, 5.68, 6.87], [4.68, 5.11, 8.44], [8.76, 5.03, 9.64], [5.91, 2.06, 8.16], [3.14, 3.53, 5.98], [0.24, 0.9, 6.96], [8.22, 3.4, 9.45], [5.53, 1.92, 6.24], [4.29, 2.29, 8.88], [5.37, 6.28, 1.31], [6.34, 7.71, 1.73], [5.48, 3.63, 9.0], [5.94, 4.81, 5.73], [4.63, 6.34, 9.52], [0.32, 7.85, 7.79], [5.56, 8.9, 2.58], [1.93, 3.15, 1.9], [4.82, 7.94, 8.82], [0.96, 1.84, 2.37], [9.09, 4.22, 2.69], [3.92, 0.68, 2.7], [1.57, 3.88, 0.42], [2.64, 9.63, 1.61], [9.28, 6.8, 6.56], [9.18, 1.99, 9.48], [7.05, 8.5, 6.45], [4.89, 7.63, 3.97], [0.64, 5.2, 0.19], [3.17, 7.99, 1.45], [4.71, 3.25, 5.14], [8.03, 7.52, 5.29], [9.71, 7.14, 4.93], [3.77, 8.46, 4.94], [0.84, 8.64, 5.06], [2.21, 8.83, 4.23], [0.16, 3.71, 9.05], [3.12, 7.41, 3.63], [3.83, 2.02, 6.07], [4.94, 9.44, 4.1], [8.25, 7.77, 7.6], [3.12, 2.6, 7.58], [9.09, 2.4, 2.64], [2.17, 0.35, 3.12], [8.96, 8.81, 8.82], [1.0, 4.72, 2.0], [9.21, 5.42, 1.48], [0.69, 3.33, 3.14], [3.85, 9.03, 9.65], [8.98, 0.74, 8.33], [3.23, 7.36, 9.54], [8.09, 2.41, 1.11], [4.31, 9.24, 1.54], [7.99, 4.21, 1.25], [1.92, 8.42, 2.59], [3.68, 6.38, 1.18]], "H": [[1.6, 5.55, 2.56], [8.4, 4.41, 6.27], [4.05, 1.79, 0.15], [2.02, 2.27, 7.8], [0.8, 1.91, 6.74], [2.83, 4.12, 9.7], [0.8, 7.67, 0.59], [2.62, 6.36, 3.76], [8.45, 1.91, 3.53], [9.33, 0.19, 1.4], [7.04, 1.87, 1.27], [8.99, 6.5, 1.9], [0.94, 3.43, 4.28], [6.99, 2.93, 4.35], [2.35, 9.45, 6.74], [4.44, 1.71, 2.47], [3.09, 5.47, 1.6], [0.01, 1.2, 4.69], [0.2, 6.28, 4.17], [7.43, 7.42, 2.1], [9.31, 5.66, 6.89], [2.07, 6.85, 6.23], [7.23, 7.17, 9.73], [2.02, 1.74, 9.59], [4.55, 3.03, 3.99], [6.3, 0.14, 0.29], [5.45, 3.68, 2.64], [2.11, 3.56, 5.41], [3.75, 8.28, 6.17], [0.85, 7.98, 2.38], [1.13, 1.03, 3.42], [5.71, 3.69, 0.41], [3.11, 1.18, 5.3], [6.65, 9.47, 8.39], [8.63, 4.66, 3.69], [0.49, 3.72, 7.91], [3.66, 5.53, 4.82], [6.37, 1.27, 8.88], [3.1, 3.15, 2.11], [9.1, 8.75, 3.08], [4.27, 0.19, 7.56], [2.34, 5.36, 7.44], [8.81, 8.52, 0.19], [6.85, 5.57, 3.28]], "Si": [[6.08, 0.3, 5.48], [6.26, 4.71, 1.96], [5.25, 7.64, 6.93], [2.1, 0.08, 9.53], [6.46, 6.39, 4.58], [7.62, 6.18, 8.5], [1.33, 6.89, 9.21], [6.96, 0.4, 3.4]]}}, "density": {"method": "It's an input.", "g_per_cm3": 1.98}, "pressure": {"method": "The static pressure at that density, in r²SCAN+rVV10 by our DFT code.", "known_error": "It was within 1.5 GPa of VASP's in 19 films. It depends on the quench, and isn't a prediction of a deposited film's stress.", "caution": "Some of these results are doubtful; see the notes after them.", "gpa": 10.8, "notes_on_the_results": {"caution": ["At this density the quenched network is strongly compressed, so the values below aren't those of a film that is free of stress."]}}, "thermal_conductivity": {"method": "Calculated by the harmonic theory of Allen and Feldman, in r²SCAN+rVV10 without spin, by our plane-wave PAW DFT code. That relaxed the cell's atoms again at its volume, to 0.003 eV/Å, and found its force constants by perturbation theory, at 500 eV and the k-point (¼, ¼, ¼). They were interpolated to 4×4×4 wavevectors, with the long-ranged forces of the Born charges. A mode's diffusivity sums its couplings to the others by the heat flux, and we gave that sum's delta function a Gaussian's standard deviation of 2 meV, which is four spacings of the lower half of the modes. The modes have Bose–Einstein statistics, and the structure is frozen at every temperature. Anharmonicity, the long free paths of sound waves, any electrons' heat and a film's interfaces are left out.", "known_error": "It failed its check, and can read far too low. For 17 films of silicon nitride, silicon and carbon at room temperature, it gave a median 0.7 of the measured value, and 0.4 to 1.0 for eight in ten. It told them apart no better than one constant does. Hydrogenated silicon came out at a third of the measured value, and a bulk diamond-like carbon at under a tenth. Three carbon films read 0.8 to 1.5 at room temperature, and 0.4 to 0.9 at 100 K.", "cautions": ["Some of these results are doubtful; see the notes after them."], "at_300_k_w_per_m_k": 0.717, "along_x_y_and_z_at_300_k_w_per_m_k": [0.771, 0.715, 0.664], "by_temperature_w_per_m_k": {"100 K": 0.304, "150 K": 0.439, "200 K": 0.549, "250 K": 0.641, "300 K": 0.717, "400 K": 0.828, "500 K": 0.899, "600 K": 0.946}, "notes_on_the_results": {"cautions": ["In this cell, halving or doubling the Gaussian changes the value at 100 K by 21%."]}}, "dielectric_response": {"method": "Perturbation theory in r²SCAN+rVV10 by our DFT code, on a shifted 2×2×2 mesh, with the ions' part from the harmonic modes at Γ. One soft mode can dominate that part in a cell.", "known_error": "These weren't checked against measurements, and defect levels in a quenched cell's gap can inflate them. In 16 cells the electronic constant was a median 7% above that of a method in VASP, and the static one 11%.", "electronic_dielectric_constant": 8.14, "static_dielectric_constant": 11.2, "mean_born_charges_e": {"B": -0.01, "H": -0.31, "Si": 1.78}}, "run_times": ["r²SCAN+rVV10 relaxation, perturbation theory with a field and Allen–Feldman sums in our DFT code (130 atoms): 420 s on 16 vCPUs (AMD EPYC)."]}